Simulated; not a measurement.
{"title": "On SnF₄(001), one Sn atom takes 3 OH in exchange for the surface's halide", "sort": "ligand exchange", "process": "A model of a step in thermal atomic layer etching. Materials and reagents are varied systematically, so this pair needn't be a known or workable etch.", "surface": "SnF₄(001). The reacting atom is one of the top Sn atoms, chosen for its low coordination. It starts with 6 F as neighbours, of which 2 F are terminal.", "notation": "Each energy is that of its equation's right side less the left, so it's negative where energy is released. What isn't in square brackets is a gas.", "series": [{"series": "On fluorides and fluorinated surfaces, a metal atom takes 3 OH in exchange for the surface's halide", "what_changes": "the surface", "here": "SnF₄(001)"}, {"series": "On SnF₄(001), one Sn atom takes 3 of an anionic ligand in exchange for the surface's halide", "what_changes": "the ligand", "here": "OH"}, {"series": "On SnF₄(001), one Sn atom takes one OH after another", "what_changes": "their number", "here": 3}], "method": {"slab": "The slab was cut from the crystal, at r²SCAN+rVV10's lattice, as a stoichiometric and nonpolar one whose ending the learned potential PET-MAD chose. Both its sides were relaxed in r²SCAN+rVV10 before its lowest atoms were held. For this record DFT relaxed all but the 40 held atoms of the slab's 150 (Sn₃₀F₁₂₀), in a periodic cell of 12.84 by 12.84 Å at 90° (1.65 nm²) that is 30 Å high.", "dft": "Plane-wave PAW DFT in our DFT code, with a cutoff of 570 eV (around which the plane waves fade out), the Γ point alone, Gaussian smearing of 0.02 eV and a dipole correction. Each gas is one molecule in a box, at the same cutoff. Structures were converged on r²SCAN+rVV10's own forces, to 0.03 eV/Å unless a doubt says otherwise, by our optimiser, in which a learned potential only chooses the next point. Each energy is then a single point with a search for lower electronic states, magnetic ones included. The values in HSE06-D3(BJ), rev-vdW-DF2, RPBE and ωB97M-V are such single points on r²SCAN+rVV10's structures, and not those methods' own minima or saddles. RPBE has no dispersion term, so can put a state that dispersion binds, as it does a large adsorbed molecule, far too high.", "search": "Each changed surface was searched with the potential PET-MAD-S 1.6, learned from r²SCAN without spin, with D3(BJ) added, in 432 to 480 relaxations from random starts, short hot dynamics, ligands placed anew and hops of anions. Only forms in which every ligand is whole and bonded to the reacting atom, and no other metal atom has moved by over 1.6 Å, were counted. Those counts include a deeper search, from new starts and with more moves of anions, for the surface with 2 OH on its Sn atom and 2 F fewer, the surface with 3 OH on its Sn atom and 3 F fewer and the surface without its Sn atom and 4 F. The vacancy was also searched without the limit on moves, which gained 0.1 eV at most. Molecules' shapes and spins were searched with the learned potential OrbMol-v2. DFT relaxed the lowest one or few of each, and its own lowest is given. A lower form may exist.", "crystal": "The bulk crystal is SnF₄ in the space group I4/mmm, relaxed in r²SCAN+rVV10, with a 6×6×7 mesh of k-points."}, "known_errors": ["This sort missed our check against the temperatures at which chlorosilanes and TiCl₄ begin to etch fluoride powders, which tests only an order. Over 17 cases, the energy of an atom's whole removal from one flat face in r²SCAN+rVV10 put 28 of 38 like pairs (74%) in the measured order, where the mark was 75% and chance gives 50%. Those cases rest on seven slabs, and no other ligand or sort of surface was tested.", "A search with twice the effort and another seed led DFT to a form of one of the changed surfaces over 0.1 eV lower in 11 of 46 repeated cases (by up to 1.33 eV). Those repeats were made without any deeper search. On halides, slabs with 1.5 to 2.1 times the atoms changed 12 cases' energies by 0.076 eV on average (2.1% of their mean size), and by at most 0.22. VASP, on the same structures and where it found the same total moments, changed 26 cases' energies by 0.035 eV on average (1.3% of their mean size), and by at most 0.18. A finer k-mesh changed 24 cases' energies by 0.007 eV on average (0.2% of their mean size), and by at most 0.08.", "With two or more ligands on the atom, one search alone can miss a far lower form. ", "Molecules and crystals passed our check of the changes between like cases, against measured or tabulated enthalpies, which include the vibrations that these energies lack. r²SCAN+rVV10's mean errors, with their shares of the enthalpies' mean size, were 0.17 eV (5%) for 19 sublimations of halides, 0.10 eV (9%) for 13 gaseous dimers and adducts, 0.31 eV (33%) for 9 gas reactions that each exchange two to four F for Cl (half of it from InF₃ alone) and 0.33 eV (35%) for 4 reactions that form gaseous acetylacetonates. In the first two groups its values mostly lie above the enthalpies. On r²SCAN+rVV10's structures the four shares were 4, 8, 50 and 52% in HSE06-D3(BJ); 11, 10, 39 and 46% in rev-vdW-DF2; 43, 42, 41 and 53% in RPBE; 4, 5, 35 and 24% in ωB97M-V.", "Energies are electronic ones, extrapolated to no smearing, with no zero-point, thermal or entropy terms and no spin–orbit coupling. They hold for this slab and coverage, and the slab's size wasn't varied for this case.", "These are differences between minima. No barrier was calculated, nor any decomposition of the ligands, and each gas is the one written molecule, though some would condense or form larger ones."], "values": [{"quantity": "energy to take up the last ligand from its acid", "definition": "[the surface with 2 OH on its Sn atom and 2 F fewer] + H₂O → [the surface with 3 OH on its Sn atom and 3 F fewer] + HF", "eV": {"r²SCAN+rVV10": 0.01, "HSE06-D3(BJ)": -0.1, "rev-vdW-DF2": -0.13, "RPBE": -0.12, "ωB97M-V": -0.01}, "agreement": "The 4 methods with dispersion lie on both sides of zero, and span 0.14 eV."}, {"quantity": "energy for the atom to leave with its ligands", "definition": "[the surface with 3 OH on its Sn atom and 3 F fewer] → [the surface without its Sn atom and 4 F] + SnF(OH)₃", "eV": {"r²SCAN+rVV10": 5.45, "HSE06-D3(BJ)": 5.03, "rev-vdW-DF2": 4.3, "RPBE": 2.36, "ωB97M-V": 5.2}, "agreement": "The 4 methods with dispersion agree on the sign, and span 1.15 eV, or 21% of r²SCAN+rVV10's value. RPBE, without dispersion, has the same sign as r²SCAN+rVV10."}, {"quantity": "energy for the atom to leave as its plain halide", "definition": "[the starting surface] → [the surface without its Sn atom and 4 F] + SnF₄", "eV": {"r²SCAN+rVV10": 4.56, "HSE06-D3(BJ)": 4.04, "rev-vdW-DF2": 3.28, "RPBE": 1.47, "ωB97M-V": 4.3}, "agreement": "The 4 methods with dispersion agree on the sign, and span 1.28 eV, or 28% of r²SCAN+rVV10's value. RPBE, without dispersion, has the same sign as r²SCAN+rVV10."}, {"quantity": "energy of the whole removal from this site", "definition": "[the starting surface] + 3 H₂O → [the surface without its Sn atom and 4 F] + SnF(OH)₃ + 3 HF", "eV": {"r²SCAN+rVV10": 5.36, "HSE06-D3(BJ)": 4.72, "rev-vdW-DF2": 3.99, "RPBE": 2.29, "ωB97M-V": 5.02}, "agreement": "The 4 methods with dispersion agree on the sign, and span 1.37 eV, or 26% of r²SCAN+rVV10's value. RPBE, without dispersion, has the same sign as r²SCAN+rVV10."}, {"quantity": "energy of the whole removal from the bulk crystal", "definition": "[one Sn atom's share of the bulk crystal] + 3 H₂O → SnF(OH)₃ + 3 HF", "eV": {"r²SCAN+rVV10": 2.93, "HSE06-D3(BJ)": 2.42, "rev-vdW-DF2": 2.18, "RPBE": 1.11, "ωB97M-V": 2.68}, "agreement": "The 4 methods with dispersion agree on the sign, and span 0.75 eV, or 26% of r²SCAN+rVV10's value. RPBE, without dispersion, has the same sign as r²SCAN+rVV10."}], "notes": ["With 3 OH, 1 OH lies under the surface, and no way there was calculated. So that state's energy isn't that of binding on top."], "states": {"about": "All of these are r²SCAN+rVV10's, unless a key names another method. An atom's number is its place in the cell, and a bonded neighbour is any atom within about 1.3 times the sum of the covalent radii. A slab's gap and edges are those of the whole thin slab at its k-points, surface states and underside included, so they aren't the material's own. Where a molecule has no bound empty level, its LUMO is a state of its box. The dipole is the whole cell's, and is positive where its positive end is on top. Numbers differ from state to state. Positions are those of the reacting atom, its ligands and their bonded neighbours, or of the atoms around a vacancy, with the vacuum along +z.", "each": [{"state": "the starting surface", "formula": "Sn₃₀F₁₂₀", "bonded_neighbours_Å": {"Sn13": "F79 1.87, F80 1.89, F78 2.03, F83 2.03, F117 2.03, F92 2.03"}, "bonds_that_tie_it_to_the_surface_Å": {"Sn13": [2.03, 2.03, 2.03, 2.03]}, "bader_charges_e": {"Sn13": 2.87}, "gap_eV": {"r²SCAN+rVV10": 4.47, "HSE06-D3(BJ)": 5.94}, "band_edges_from_the_vacuum_eV": {"r²SCAN+rVV10": {"highest_filled": -11.32, "lowest_empty": -6.85}, "HSE06-D3(BJ)": {"highest_filled": -12.55, "lowest_empty": -6.61}}, "dipole_e_Å": 0.0, "positions_Å": "Sn13 6.42 0.00 15.54; F78 7.06 1.93 15.56; F79 6.42 0.00 17.41; F80 6.42 0.00 13.65; F83 8.35 -0.64 15.56; F92 5.78 -1.93 15.56; F117 4.49 0.64 15.56"}, {"state": "the surface with 2 OH on its Sn atom and 2 F fewer", "formula": "Sn₃₀H₂O₂F₁₁₈", "other_starts_relaxed_by_dft_lie_higher_by_eV": [0.02, 0.02, 0.27], "bonded_neighbours_Å": {"Sn13": "F79 1.89, F78 1.91, F90 2.04, F115 2.04, O151 2.07, O149 2.07"}, "bonds_that_tie_it_to_the_surface_Å": {"Sn13": [2.04, 2.04]}, "ligands'_bonds_to_metal_atoms_Å": ["OH: O149–Sn4 2.06, O149–Sn13 2.07", "OH: O151–Sn10 2.06, O151–Sn13 2.07"], "rise_from_its_starting_place_Å": 0.04, "bader_charges_e": {"Sn13": 2.8, "O149": -1.25, "O151": -1.25, "sum over the ligands": -1.23}, "gap_eV": {"r²SCAN+rVV10": 4.4, "HSE06-D3(BJ)": 5.75}, "dipole_e_Å": 0.23}, {"state": "the surface with 3 OH on its Sn atom and 3 F fewer", "formula": "Sn₃₀H₃O₃F₁₁₇", "other_starts_relaxed_by_dft_lie_higher_by_eV": [0.05, 0.2, 0.27], "bonded_neighbours_Å": {"Sn13": "F89 1.91, F77 1.92, F114 2.08, O148 2.05, O152 2.07, O150 2.08"}, "bonds_that_tie_it_to_the_surface_Å": {"Sn13": [2.08]}, "ligands'_bonds_to_metal_atoms_Å": ["OH: O148–Sn10 2.04, O148–Sn13 2.05", "OH: O150–Sn13 2.08, O150–Sn16 2.06", "OH: O152–Sn4 2.06, O152–Sn13 2.07"], "rise_from_its_starting_place_Å": 0.13, "bader_charges_e": {"Sn13": 2.77, "O148": -1.27, "O150": -1.25, "O152": -1.25, "sum over the ligands": -1.85}, "gap_eV": {"r²SCAN+rVV10": 4.02, "HSE06-D3(BJ)": 5.35}, "band_edges_from_the_vacuum_eV": {"r²SCAN+rVV10": {"highest_filled": -10.71, "lowest_empty": -6.69}, "HSE06-D3(BJ)": {"highest_filled": -11.8, "lowest_empty": -6.45}}, "dipole_e_Å": 0.11, "positions_Å": "Sn4 10.28 -1.29 15.59; Sn10 7.72 3.81 15.60; Sn13 6.48 0.01 15.67; Sn16 5.16 -3.81 15.61; F77 6.40 0.21 17.57; F89 6.47 -0.21 13.77; F114 4.48 0.55 15.56; O148 6.78 2.01 15.34; H149 6.25 2.17 14.52; O150 5.82 -1.92 16.09; H151 5.73 -1.91 17.06; O152 8.46 -0.47 16.07; H153 8.50 -0.41 17.04"}, {"state": "H₂O", "formula": "H₂O", "bonded_neighbours_Å": {"H1": "O2 0.96"}, "bader_charges_e": {"H1": 0.57, "O2": -1.14}}, {"state": "HF", "formula": "HF", "bonded_neighbours_Å": {"H1": "F2 0.92"}, "bader_charges_e": {"H1": 0.72, "F2": -0.72}}, {"state": "the surface without its Sn atom and 4 F", "formula": "Sn₂₉F₁₁₆", "other_starts_relaxed_by_dft_lie_higher_by_eV": [0.0, 0.07, 0.16], "bonded_neighbours_Å": {"F82": "Sn4 1.90", "F78": "Sn21 1.90", "F77": "Sn10 1.86", "F79": "Sn20 1.90", "Sn21": "F113 1.88, F78 1.90, F114 1.92, F123 2.08, F112 2.10, F143 2.13", "Sn15": "F92 1.86, F93 1.88, F102 2.00, F124 2.01, F91 2.04", "Sn10": "F77 1.86, F70 1.88, F67 2.00, F68 2.01, F69 2.04", "Sn20": "F105 1.89, F79 1.90, F111 2.02, F75 2.03, F99 2.04, F110 2.04"}, "gap_eV": {"r²SCAN+rVV10": 3.42, "HSE06-D3(BJ)": 4.88}, "dipole_e_Å": 0.05, "positions_Å": "Sn10 7.72 16.62 15.20; Sn15 5.11 9.08 15.18; Sn20 5.14 15.41 11.73; Sn21 2.71 14.12 15.61; F77 7.22 15.30 16.40; F78 4.50 13.52 15.63; F79 5.30 15.49 13.62; F82 8.34 12.18 15.63"}, {"state": "SnF(OH)₃", "formula": "SnH₃O₃F", "bonded_neighbours_Å": {"Sn1": "F2 1.92, O5 1.94, O7 1.94, O3 1.94"}, "bader_charges_e": {"Sn1": 2.52, "F2": -0.73, "O3": -1.18, "O5": -1.18, "O7": -1.18}, "homo_lumo_gap_eV": {"r²SCAN+rVV10": 5.36, "HSE06-D3(BJ)": 6.59}, "positions_Å": "Sn1 8.08 8.10 8.24; F2 9.61 6.98 7.94; O3 6.53 6.97 8.52; H4 6.40 6.32 7.82; O5 8.40 9.19 9.81; H6 8.58 8.67 10.59; O7 7.84 9.21 6.67; H8 8.65 9.64 6.39"}, {"state": "SnF₄", "formula": "SnF₄", "bonded_neighbours_Å": {"Sn1": "F5 1.88, F4 1.88, F2 1.88, F3 1.88"}, "bader_charges_e": {"Sn1": 2.72, "F5": -0.68}}]}, "run_times": ["r²SCAN+rVV10 relaxation in our DFT code, with the learned potential PET-MAD choosing the steps, 18 runs (145 to 153 atoms): 55 to 258 s each on 16 vCPUs (AMD EPYC, Intel Xeon).", "r²SCAN+rVV10 single point in our DFT code, with a search for lower electronic states, 18 runs (145 to 153 atoms): 74 to 340 s each on 16 vCPUs (AMD EPYC, AMD EPYC 9755, Intel Xeon, Intel Xeon 6975P-C).", "search for low forms with the learned potential PET-MAD and D3(BJ), 9 runs (145 to 153 atoms): 1,946 to 8,498 s each on 16 vCPUs (AMD EPYC, Intel Xeon).", "search for low forms with the learned potential PET-MAD and D3(BJ) (150 atoms): 3,029 s on 32 vCPUs (AMD EPYC).", "rev-vdW-DF2 single point in our DFT code, with a search for lower electronic states, 5 runs (145 to 153 atoms): 54 to 88 s each on 16 vCPUs (AMD EPYC).", "RPBE single point in our DFT code, with a search for lower electronic states, 5 runs (145 to 153 atoms): 41 to 105 s each on 16 vCPUs (AMD EPYC).", "HSE06-D3(BJ) single point in our DFT code, with a search for lower electronic states, 2 runs (145 to 150 atoms): 19 to 20 s each on one H200.", "ωB97M-V single point in our DFT code, with a search for lower electronic states, 2 runs (145 to 150 atoms): 34 to 40 s each on one H200.", "HSE06-D3(BJ) single point in our DFT code, with a search for lower electronic states, 2 runs (152 to 153 atoms): 19 to 20 s each on one H100.", "ωB97M-V single point in our DFT code, with a search for lower electronic states, 2 runs (152 to 153 atoms): 43 to 44 s each on one H100.", "search for a molecule's low forms with the learned potential OrbMol-v2, 4 runs (2 to 8 atoms): 8 to 28 s each on 8 vCPUs (AMD EPYC).", "r²SCAN+rVV10 relaxation of a molecule in our DFT code, with the learned potential OrbMol-v2 choosing the steps, 4 runs (2 to 8 atoms): 12 to 23 s each on 16 vCPUs (AMD EPYC).", "r²SCAN+rVV10 single point of a molecule in our DFT code, with a search for lower electronic states, 4 runs (2 to 8 atoms): 32 to 84 s each on 8 vCPUs (AMD EPYC, Intel Xeon).", "rev-vdW-DF2 single point of a molecule in our DFT code, with a search for lower electronic states, 4 runs (2 to 8 atoms): 18 to 35 s each on 8 vCPUs (AMD EPYC).", "RPBE single point of a molecule in our DFT code, with a search for lower electronic states, 4 runs (2 to 8 atoms): 9 to 13 s each on 8 vCPUs (AMD EPYC).", "HSE06-D3(BJ) single point of a molecule in our DFT code, with a search for lower electronic states, 2 runs (2 to 3 atoms): 19 to 20 s each on 8 vCPUs (AMD EPYC).", "ωB97M-V single point of a molecule in our DFT code, with a search for lower electronic states, 2 runs (2 to 3 atoms): 66 s each on 8 vCPUs (AMD EPYC).", "HSE06-D3(BJ) single point of a molecule in our DFT code, with a search for lower electronic states (8 atoms): 12 s on one H100.", "ωB97M-V single point of a molecule in our DFT code, with a search for lower electronic states (8 atoms): 27 s on one H100.", "HSE06-D3(BJ) single point of a molecule in our DFT code, with a search for lower electronic states (5 atoms): 10 s on one H200.", "ωB97M-V single point of a molecule in our DFT code, with a search for lower electronic states (5 atoms): 13 s on one H200.", "HSE06-D3(BJ) single point in our DFT code, with a search for lower electronic states (145 atoms): 587 s on 16 vCPUs (Intel Xeon 6975P-C).", "ωB97M-V single point in our DFT code, with a search for lower electronic states (145 atoms): 1,337 s on 16 vCPUs (AMD EPYC).", "r²SCAN+rVV10 single point of the bulk crystal in our DFT code, with a search for lower electronic states (5 atoms): 7 s on 16 vCPUs (AMD EPYC).", "rev-vdW-DF2 single point of the bulk crystal in our DFT code, with a search for lower electronic states (5 atoms): 5 s on 16 vCPUs (AMD EPYC).", "RPBE single point of the bulk crystal in our DFT code, with a search for lower electronic states (5 atoms): 6 s on 16 vCPUs (AMD EPYC).", "HSE06-D3(BJ) single point of the bulk crystal in our DFT code, with a search for lower electronic states (5 atoms): 16 s on one H200.", "ωB97M-V single point of the bulk crystal in our DFT code, with a search for lower electronic states (5 atoms): 18 s on one H100."]}